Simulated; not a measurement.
{"formula": "CaMg3SiN4", "space_group": "I4_1/a", "property": "point defect", "of": {"defect": "La on Ca's site"}, "method": {"name": "HSE06 supercell at one k-point, with the atoms held where r²SCAN left them after a search in PBEsol, and corrected for its size", "program": "VASP 6.6.1, with our DFT code for the band gap and the permittivities, and pydefect 0.10.1 for the correction"}, "notes": ["Charges from +1 to −3 were calculated, in a supercell of 72 atoms whose images lie 10.5 Å apart. There, at one mean-value k-point, away from Γ, VASP relaxed 19 defect structures with PBEsol, and then, with r²SCAN, the best at each charge that the defect held. A relaxation stops, often at its first step in the second functional, once it is predicted to gain under 4 meV more in the first or 8 meV in the second, and that gain is counted. One that runs out of steps may have up to 50 meV left. The size correction (after Kumagai and Oba) uses a static permittivity of 12.6 to 15.0 by axis.", "VASP then ran HSE06 on four of the defect's structures and on the perfect cell, with the atoms held. Those are the states that were stable in r²SCAN or might become so, with any other spin that lay lowest in PBEsol but that neither of the two could hold, and the hybrid hasn't tested any other charge. The valence-band top is the perfect cell's highest level, moved by r²SCAN's step from its k-point to the true top, and the gap of 3.7 eV is HSE06's by our DFT code.", "Where La has a partly filled d or f shell, its levels are less sure, since its structures and spins come from semilocal functionals, and a hybrid too can misplace such a shell.", "Only the nearest neighbours are listed, so longer bonds may be left out.", "The remaining notes are on the crystal's structure and ground state.", "The gap in r²SCAN is typically 20 to 30% too narrow, by our tests."], "caution": "Some of these results are doubtful; see the notes after them.", "values": {"host_band_gap_eV": 3.7, "stable_charges": null, "transition_levels": [{"charges": "+1/0", "above_valence_band_eV": null, "below_conduction_band_eV": null}]}, "structure": {"origin_choice": 2, "cell": {"a": 11.376, "c": 13.413}, "sites": [["Ca", "16f", 0.2255, 0.0148, 0.4037], ["Mg", "16f", 0.0067, 0.3841, 0.3221], ["Mg", "16f", 0.0155, 0.0886, 0.0605], ["Mg", "16f", 0.0294, 0.094, 0.5612], ["Si", "16f", 0.0399, 0.0693, 0.8032], ["N", "16f", 0.0398, 0.3992, 0.9137], ["N", "16f", 0.0539, 0.4289, 0.699], ["N", "16f", 0.0877, 0.4226, 0.1843], ["N", "16f", 0.0992, 0.42, 0.4537]], "relaxed_in": "r²SCAN", "starting_structure": "a measured one from the Crystallography Open Database"}, "ground_state": {"method": "r²SCAN", "program": "our DFT code", "energy_above_hull_meV_per_atom": 0, "magnetic_order": "none"}, "notes_on_the_results": {"notes": ["The study in r²SCAN has these doubts. At a charge of 0 the electron settles on La, whose empty 4f levels r²SCAN puts too low, so that charge's energy and levels aren't settled. The hybrid ran only on its structures, so a level beside a charge of 0 isn't settled here either.", "As the Fermi level rises through the gap, the defect's charge seems to go from +1 to 0. (+1/0) isn't settled: at a charge of 0, the study in r²SCAN, with self-interaction taken out, traps its electron, and the hybrid binds it less than that study does, and by under 0.6 eV if at all, on a structure from that study. Whatever that state's energy, the charges +1 and −1 cross 3.66 eV above the valence-band top and 0.04 eV below the conduction-band bottom, so the donor level is at least that deep. It isn't known whether the defect can turn negative.", "Counting from the valence-band top, the study from r²SCAN's energies, in the same gap, has (+1/0) at 3.30 eV. That study's energy at a charge of 0 isn't plain r²SCAN's, whose self-interaction tends to spread a carrier. The trapped electron's energy is taken from its orbital, as calculated in the same structure without that carrier. Not all of that study's levels are settled.", "At a charge of +1, it has 6 N at 2.53 to 2.87 Å and 3 Mg at 3.12 to 3.15 Å, where Ca had 6 N at 2.53 to 2.91 Å and 3 Mg at 3.06 to 3.08 Å.", "With self-interaction taken out, the study in r²SCAN traps an electron 0.41 eV from the conduction-band bottom, at a charge of 0. Methods can differ by half an eV or more on such a carrier, even on one structure.", "These further numbers aren't settled. A state at a charge of 0 isn't counted, since a carrier is bound less than in r²SCAN with its self-interaction taken out. If it is counted, then by HSE06's own states, at +1, 0 and −1, (+1/0) lies 0.10 eV below the conduction-band bottom.", "No starting structure put a second electron into the first one's distortion, so a state with two may lie lower than any here, which would deepen its level or add one.", "HSE06 often makes so wide a gap too narrow, by a few tenths of an eV or, in the widest, by over 2 eV, so levels may lie further from one edge or both than is given, and one just inside the true gap may be missed."], "on_the_method": {"known_error": "Twenty donors' levels were 0.13 eV from measured ones on average, but the eight deeper than 0.1 eV were 0.3 off and the worst 1.2."}}, "run_times": {"this_property": ["Our DFT code, r²SCAN single point (72 atoms, 16 k-points): 9 s on 16 vCPUs (AMD EPYC).", "Our DFT code, HSE06 single point with band energies (72 atoms, 2×2×2 k-mesh, bands at 1 k-point): 2.9 min on 32 vCPUs (AMD EPYC).", "Our DFT code, r²SCAN single point with band energies (72 atoms, 3×3×3 k-mesh, bands at 4 k-points): 15 s on 16 vCPUs (AMD EPYC).", "Our DFT code, r²SCAN DFPT Γ-point phonons, permittivity and Born charges with their ground state (72 atoms, 16 k-points, further k-points of its own for the field's response): 6.1 min on 16 vCPUs (AMD EPYC).", "pydefect, finite-size charge corrections, 27 runs: 2 to 3 s each on 4 vCPUs, summing to 60 s.", "Its runs, timed or not, include those on the perfect crystal, and the semilocal search for the defect's structures."]}}